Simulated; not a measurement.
{"reaction": "Ga(NEtMe) → Ga + NEtMe", "what": "Loss of NEtMe from (ethylmethylamido)gallium as a radical, in the gas", "ligands": {"NEtMe": "ethylmethylamido"}, "about": "Each species is calculated as one uncharged molecule in vacuum, in its lowest form found, whatever its form in a real solid, liquid or vapour. Molecules are chosen to fill series, and some have never been made.", "series": ["Loss of NEtMe from M(NEtMe) as a radical, in the gas", "Loss of X from GaX as a radical, in the gas"], "method": {"program": "The DFT code, in Gaussian basis sets, with all electrons and scalar relativity (X2C).", "structures": "Shapes, conformers and spins were searched with the learned potential OrbMol-v2. The lowest few of each spin were then relaxed in PBE0-D3(BJ), which also gave the harmonic vibrations. That used x2c-TZVPPall on C and H, and the energies' basis on other atoms.", "energies": "Single points on those structures, each with a search for lower electronic states, in x2c-TZVPPall (quadruple zeta from K on) with added diffuse functions, and with no counterpoise correction. Open shells are unrestricted, and so is a singlet where that lowers it. Each species has the spin that is lowest in ωB97M-V, which is the main method. ωB97M(2) is a double hybrid.", "CCSD(T)": "On restricted Hartree–Fock orbitals, in x2c-TZVPPall, plus MP2's change on going to x2c-QZVPPall with added diffuse functions. Hf to Hg instead have cc-pwCVTZ-PP and cc-pwCVQZ-PP, with core potentials. The valence is correlated, with any shells just under it, and the rest is frozen. It isn't extrapolated to a complete basis.", "thermal_terms": "An ideal gas at 1 bar, of rigid rotors with PBE0-D3(BJ)'s unscaled harmonic vibrations. The entropy of modes under about 100 cm⁻¹ is damped by Grimme's formula. Only one conformer counts, so entropies and free energies of floppy molecules are rough. All the methods share these terms, and the spin–orbit shift.", "charges_and_bond_orders": "Intrinsic charges and spin populations come from the DFT code's own form of intrinsic atomic orbitals, and bond orders are Wiberg–Mayer indices in similar orbitals.", "spin_orbit_coupling": "Only degenerate radicals' first-order lowering is counted, from their PBE0 orbitals, or for a free atom from the DFT code's built-in PBE atom."}, "check_against_measurements": "This reaction counts as unchecked, as the check had too few cases like it. On 36 measured main-group bond enthalpies (nearly all to H, halogens or alkyls, and none of them to Ga or In), ωB97M-V is off by a mean of 10 kJ/mol (3.1%), and passes the marks that were set beforehand.", "check_of_the_search": "Of 139 random reactions that were searched again, with 2.5 times the effort and other random starts, 0 of 263 species and 2 of 32 saddles came out over 4 kJ/mol lower. The largest fall in a barrier was 41 kJ/mol (13%). The reaction enthalpies moved by a mean of 0.1 kJ/mol (0.04%). That leaves out 1 whose repeat hadn't ended.", "products_less_reactants": {"enthalpy_at_298_K_kJ_per_mol": {"ωB97M-V": 298.2, "PBE0-D3(BJ)": 292.4, "r²SCAN-D4": 290.1, "ωB97M(2)": 309.8, "CCSD(T)": 308.2}, "agreement": "The 5 values agree on its sign. They span 20 kJ/mol, or 7% of ωB97M-V's.", "its_parts_kJ_per_mol": {"ωB97M-V electronic energy": 310.7, "spin–orbit shift": -7.1, "PBE0-D3(BJ) zero-point energy": -8.8, "heating to 298 K": 3.5}, "PBE0-D3(BJ)_entropy_at_298_K_J_per_mol_K": 134, "ωB97M-V_Gibbs_energy_at_1_bar_kJ_per_mol": {"298 K": 258, "500 K": 231, "700 K": 204}, "D3(BJ)_dispersion's_part_of_PBE0's_value_kJ_per_mol": 10.7}, "the_broken_bond_in_PBE0-D3(BJ)": {"ligand": "NEtMe", "distances_Å": {"Ga–N": 1.881}, "bond_order": 1.05, "relaxed_force_constant_N_per_m": 265, "ligand's_intrinsic_charge_e": -0.31, "ligand's_Bader_charge_e": -0.57, "electronic_energy_to_part_the_unrelaxed_fragments_kJ_per_mol": 305, "their_relaxation_afterwards_kJ_per_mol": {"the rest": 0, "the ligand": -2}}, "ceilings_on_the_rate": {"method": "A rough ceiling, as no path was searched: the equilibrium constant, times the rate at which the two products would rejoin if every collision of hard spheres 5 Å across did so, and at most kT/h. A barrier to rejoining, a change of spin or the need to line up makes the real rate lower, perhaps by powers of ten. It's the forward rate alone, in the high-pressure limit, so a small molecule at a reactor's pressure can be far slower, and a surface far faster. The rates aren't checked against measurements, and an error of 10 kJ/mol changes one 8-fold at 300 °C. The methods share their entropies, whose error can be tenfold too, and isn't in the spread.", "200 °C": {"log10_of_the_rate_per_s": {"ωB97M-V": -16.1, "PBE0-D3(BJ)": -15.5, "r²SCAN-D4": -15.2, "ωB97M(2)": -17.4, "CCSD(T)": -17.2}, "spread_across_methods_in_powers_of_ten": 2.2, "in_ωB97M-V": {"set_by": "the products' parting", "ΔH_kJ_per_mol": 299, "log10_of_the_prefactor_of_exp(−ΔH/RT)_per_s": 17.0}}, "300 °C": {"log10_of_the_rate_per_s": {"ωB97M-V": -10.4, "PBE0-D3(BJ)": -9.9, "r²SCAN-D4": -9.6, "ωB97M(2)": -11.4, "CCSD(T)": -11.3}, "spread_across_methods_in_powers_of_ten": 1.8, "in_ωB97M-V": {"set_by": "the products' parting", "ΔH_kJ_per_mol": 300, "log10_of_the_prefactor_of_exp(−ΔH/RT)_per_s": 17.0}}, "400 °C": {"log10_of_the_rate_per_s": {"ωB97M-V": -6.4, "PBE0-D3(BJ)": -5.9, "r²SCAN-D4": -5.7, "ωB97M(2)": -7.3, "CCSD(T)": -7.1}, "spread_across_methods_in_powers_of_ten": 1.5, "in_ωB97M-V": {"set_by": "the products' parting", "ΔH_kJ_per_mol": 301, "log10_of_the_prefactor_of_exp(−ΔH/RT)_per_s": 17.0}}}, "species": [{"species": "Ga(NEtMe)", "name": "(ethylmethylamido)gallium", "formula": "C3H8GaN", "spin": "singlet", "spins_tried": ["singlet", "triplet"], "starts_relaxed": {"by the learned potential": 30, "by DFT, until clearly higher": 4}, "in_PBE0-D3(BJ)": {"bonds_to_the_centre": [{"ligand": "NEtMe", "count": 1, "distances_Å": {"Ga–N": 1.881}, "bond_order": 1.05, "relaxed_force_constant_N_per_m": 265, "ligand's_intrinsic_charge_e": -0.31}], "centre's_charge_e": {"intrinsic": 0.31, "Bader": 0.57}, "dipole_moment_D": 0.87, "highest_filled_level_eV": -5.99, "orbital_gap_eV": 4.86, "zero_point_energy_kJ_per_mol": 286.5, "entropy_at_298_K_J_per_mol_K": 349, "strongest_harmonic_infrared_bands_[cm⁻¹,km/mol]": [[1061, 59], [1197, 45], [1270, 68], [2949, 88], [2964, 198]], "atoms_Å": "Ga 0.000 0.000 0.000; C 0.654 1.506 2.692; C 1.852 1.532 1.765; N 1.592 0.855 0.524; C 2.713 0.867 -0.377; H -0.210 1.998 2.236; H 0.372 0.479 2.943; H 0.872 2.024 3.627; H 2.140 2.579 1.575; H 2.716 1.076 2.275; H 3.596 0.371 0.052; H 3.014 1.889 -0.650; H 2.469 0.343 -1.308"}}, {"species": "Ga", "name": "gallium atom", "formula": "Ga", "spin": "doublet", "⟨S²⟩_in_ωB97M-V": 0.753, "spins_tried": ["doublet", "quartet"], "in_PBE0-D3(BJ)": {"centre's_intrinsic_spin_population": 1.0, "dipole_moment_D": 0.0, "highest_filled_level_eV": -3.76, "orbital_gap_eV": 1.87, "zero_point_energy_kJ_per_mol": 0.0, "entropy_at_298_K_J_per_mol_K": 169, "atoms_Å": "Ga 0.000 0.000 0.000"}}, {"species": "NEtMe", "name": "ethylmethylaminyl radical", "formula": "C3H8N", "smiles": "CC[N]C", "spin": "doublet", "⟨S²⟩_in_ωB97M-V": 0.754}], "run_times": ["search over shapes, conformers and spins, with the learned potential OrbMol-v2, 2 runs (12 to 13 atoms): 22 to 28 s each on 4 vCPUs (Intel Xeon).", "PBE0-D3(BJ) relaxations and vibrations, in the DFT code, 3 runs (1 to 13 atoms): 8 to 186 s each on 4 vCPUs (AMD EPYC).", "single points in four functionals, with PBE0's charges and bond orders, in the DFT code, 3 runs (1 to 13 atoms): 12 to 78 s each on 4 vCPUs (AMD EPYC).", "CCSD(T) in a triple-zeta basis, and MP2 in a quadruple-zeta one, in the DFT code (13 atoms): 40 s on 16 vCPUs (AMD EPYC).", "CCSD(T) in a triple-zeta basis, and MP2 in a quadruple-zeta one, in the DFT code (1 atoms): 7 s on 4 vCPUs (AMD EPYC).", "CCSD(T) in a triple-zeta basis, and MP2 in a quadruple-zeta one, in the DFT code (12 atoms): 94 s on 8 vCPUs (AMD EPYC).", "PBE0-D3(BJ) single points of the two unrelaxed fragments, in the DFT code (1 atoms): 12 s on 4 vCPUs (AMD EPYC)."]}